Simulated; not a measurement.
{"formula": "CuScSeS", "space_group": "C2/m", "property": "Seebeck coefficient against doping and temperature", "of": {"carriers": "electrons"}, "method": {"name": "Boltzmann equation at a constant relaxation time, on HSE06's bands with spin–orbit coupling, as our own script fitted them to its levels and r²SCAN's", "program": "The DFT code and BoltzTraP2 26.3.1", "known_error": "In our tests on 16 doped crystals with gaps under 1 eV in r²SCAN, it missed 66 measured coefficients by 20 μV/K in the median, and nine in ten by under 70."}, "notes": ["BoltzTraP2 interpolated the bands from 527 k-points that symmetry leaves distinct, and misses further points near the edges by about 1 meV.", "Each mass is that of one parabolic band with as many electrons and the same conductivity or Seebeck coefficient.", "The values without an axis are for grains of all orientations side by side. In so low a symmetry the axes are the conductivity's principal ones, which are found anew at each doping and temperature.", "While one sign of carrier conducts, the coefficient depends on how the relaxation time changes with energy, and not on its length. The second set of values has scattering in proportion to the density of states, which in doped crystals missed measurements by more, nearly always falling short, and sometimes had the wrong sign.", "Doping only moves the Fermi level in the static crystal's bands, which is crude at 10²¹ per cm³. Phonon drag and polarons are left out, and whether the crystal can be so doped or so heated isn't calculated.", "The remaining notes are on the crystal's structure and ground state.", "r²SCAN puts Cu's and Ag's filled d levels too high, so such a compound's gap is typically 0.6 to 1.1 eV too narrow, and can close."], "caution": "Some of these results are doubtful; see the notes after them.", "structure": {"cell": {"a": 13.948, "b": 3.779, "c": 6.601, "beta": 115.74}, "sites": [["Cu", "4i", 0.0648, 0, 0.3909], ["Sc", "4i", 0.2534, 0, 0.2649], ["Se", "4i", 0.1269, 0, 0.8069], ["S", "4i", 0.3655, 0, 0.6914]], "relaxed_in": "r²SCAN", "starting_structure": "a calculated one, made by putting other elements into a structure from the Materials Project or the Crystallography Open Database and relaxing it with the learned potential PET-OMat"}, "values": {"net_doping_per_cm3": [1e+18, 1e+19, 1e+20, 1e+21], "seebeck_coefficient_microvolt_per_K": {"300 K": [-605, -406, -210, -56], "600 K": [-679, -481, -284, -113], "900 K": [-733, -535, -338, -159]}, "seebeck_coefficient_with_scattering_by_density_of_states_microvolt_per_K": {"300 K": [-589, -391, -194, -27], "600 K": [-644, -446, -248, -64], "900 K": [-682, -484, -287, -101]}, "seebeck_coefficient_by_axis_microvolt_per_K": {"best conducting": {"300 K": [-601, -403, -206, -46], "600 K": [-669, -470, -273, -102], "900 K": [-721, -523, -326, -151]}, "second": {"300 K": [-609, -410, -215, -67], "600 K": [-693, -495, -299, -129], "900 K": [-751, -553, -356, -174]}, "third": {"300 K": [-612, -413, -218, -62], "600 K": [-686, -488, -291, -109], "900 K": [-728, -530, -332, -141]}}, "conductivity_over_relaxation_time_1e18_per_ohm_m_s": {"300 K": [0.029, 0.29, 2.9, 27], "600 K": [0.028, 0.28, 2.8, 26], "900 K": [0.026, 0.26, 2.6, 24]}, "conductivity_over_relaxation_time_by_axis_1e18_per_ohm_m_s": {"best conducting": {"300 K": [0.05, 0.5, 5.0, 41], "600 K": [0.046, 0.46, 4.5, 38], "900 K": [0.041, 0.41, 4.1, 36]}, "second": {"300 K": [0.028, 0.28, 2.8, 30], "600 K": [0.029, 0.29, 2.9, 30], "900 K": [0.029, 0.29, 2.9, 30]}, "third": {"300 K": [0.0082, 0.082, 0.83, 9.0], "600 K": [0.0085, 0.085, 0.85, 8.4], "900 K": [0.0081, 0.081, 0.81, 7.5]}}, "undoped_seebeck_coefficient_microvolt_per_K": {"900 K": 218}, "undoped_seebeck_coefficient_with_scattering_by_density_of_states_microvolt_per_K": {"900 K": 751}, "undoped_seebeck_coefficient_by_axis_microvolt_per_K": {"best conducting": {"900 K": 326}, "second": {"900 K": -127}, "third": {"900 K": 635}}, "undoped_conductivity_over_relaxation_time_1e18_per_ohm_m_s": {"900 K": 0.00036}, "undoped_conductivity_over_relaxation_time_by_axis_1e18_per_ohm_m_s": {"best conducting": {"900 K": 0.00048}, "second": {"900 K": 0.0004}, "third": {"900 K": 0.00021}}, "undoped_carriers_of_each_sign_per_cm3": {"900 K": 5300000000000000.0}, "fermi_level_above_the_conduction_band_bottom_eV": {"300 K": [-0.13, -0.07, 0.0, 0.15], "600 K": [-0.29, -0.18, -0.05, 0.14], "900 K": [-0.49, -0.31, -0.12, 0.11]}, "conductivity_mass_in_electron_masses": {"300 K": [0.98, 0.98, 0.98, 1.1], "600 K": [1.0, 1.0, 1.0, 1.1], "900 K": [1.1, 1.1, 1.1, 1.2]}, "seebeck_mass_in_electron_masses": {"300 K": [2.4, 2.4, 2.2, 1.9], "600 K": [2.1, 2.1, 2.1, 2.1], "900 K": [2.1, 2.1, 2.1, 2.2]}, "highest_power_factor_over_relaxation_time_1e10_W_per_m_K2_s": {"300 K": 13, "600 K": 33, "900 K": 62}, "doping_at_that_power_factor_per_cm3": {"300 K": 2e+20, "600 K": 7e+20, "900 K": 1e+21}, "seebeck_coefficient_at_that_power_factor_microvolt_per_K": {"300 K": -162, "600 K": -135, "900 K": -159}, "gap_of_these_bands_eV": 1.63}, "ground_state": {"method": "r²SCAN", "program": "dft", "energy_above_hull_meV_per_atom": 1, "magnetic_order": "none"}, "notes_on_the_results": {"notes": ["The bands are r²SCAN's, corrected by a fit to HSE06's own levels at 43 k-points. Near the edges the fit misses a point that is left out of it by about 6 meV, on average.", "The bands have a gap of 1.63 eV, against a gap of 0.98 eV in r²SCAN with spin–orbit coupling.", "Within 0.3 eV of their bottom, the conduction bands have minima at the zone-boundary point k = (0.5, 0.5, −0.5) (one valley), at Γ (one valley, 0.10 eV higher) and at the zone-boundary point k = (0.5, 0.5, −0.5) (one valley, 0.29 eV higher). Here k is in the reciprocal axes of the conventional cell. Valleys with a barrier of under 15 meV between them count as one.", "The undoped values hang on the gap, and the coefficient above all on the assumption that electrons and holes have the same relaxation time. At 900 K they hold only for a perfect crystal, since a real one's defects can outnumber so few carriers. At 900 K the coefficient can be tens of μV/K off, since the sums count no state over 18 kT from the Fermi level. At 300 and 600 K the gap is too wide for the sums to give them.", "The highest power factor is sought among the dopings of 10¹⁷ to 10²¹ per cm³ that give the coefficient the carriers' own sign, and leave the Fermi level within 0.5 eV of the gap. At 900 K it is still rising at one of those limits."]}, "run_times": {"this_property": ["r²SCAN+SOC single point with band energies, 8 runs (8 atoms, 60 k-points): from 11 s (bands at 13 k-points) to 28 s (bands at 116 k-points) on 16 vCPUs (AMD EPYC), summing to 2.6 min.", "Gaussian-process model of a hybrid's correction to the bands, 3 runs: 2 s each on 4 vCPUs (Intel Xeon), summing to 6 s.", "HSE06+SOC single point with band energies, 2 runs (8 atoms, 36 k-points, light settings): 70 s (bands at 12 k-points) and 76 s (bands at 18 k-points) on 16 vCPUs (AMD EPYC).", "BoltzTraP2, band interpolation and Boltzmann transport (8 atoms, 9 bands, 527 irreducible k-points): 9 s on 4 vCPUs (Intel Xeon).", "BoltzTraP2, band interpolation and search for valleys (8 atoms, 9 bands, 527 irreducible k-points): 7 s on 4 vCPUs (Intel Xeon).", "Together these used 81 vCPU-minutes."]}}